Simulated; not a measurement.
{"formula": "Ba4Ag2O", "space_group": "I4/mmm", "property": "electric field gradients and quadrupole couplings", "method": {"name": "r²SCAN", "program": "dft", "known_error": "In our tests on 74 crystals, 83 quadrupole couplings of various elements lay typically 10% from the measured ones, and within 25% four times in five, though small ones can be far off."}, "notes": ["The gradients are for atoms at rest. Vzz is the tensor's principal value of largest size. A coupling is the size of eQVzz/h, for the isotope's tabulated quadrupole moment Q (Stone, IAEA, INDC(NDS)-0833, 2021). A site's number counts its element's sites in the structure's order."], "caution": "Some of these results are doubtful; see the notes after them.", "values": {"sites": {"Ba1": {"Vzz_1e21_V_per_m2": -22.8, "asymmetry": 0.12, "isotope": "137Ba", "quadrupole_coupling_size_MHz": 130, "highest_NQR_line_MHz": 65.1}, "Ba2": {"Vzz_1e21_V_per_m2": -0.92, "asymmetry": 0.0, "isotope": "137Ba", "quadrupole_coupling_size_MHz": 5.27, "highest_NQR_line_MHz": 2.64}, "Ag": {"Vzz_1e21_V_per_m2": 4.83, "asymmetry": 0.0}, "O": {"Vzz_1e21_V_per_m2": 4.21, "asymmetry": 0.0, "Vzz_axis": "along c", "isotope": "17O", "quadrupole_coupling_size_MHz": 2.61, "highest_NQR_line_MHz": 0.782}}}, "structure": {"cell": {"a": 5.328, "c": 17.415}, "sites": [["Ba", "4c", 0, 0.5, 0], ["Ba", "4e", 0, 0, 0.1749], ["Ag", "4e", 0, 0, 0.368], ["O", "2a", 0, 0, 0]], "relaxed_in": "r²SCAN", "starting_structure": "a calculated one from the Alexandria database"}, "ground_state": {"method": "r²SCAN", "program": "dft", "energy_above_hull_meV_per_atom": 61, "magnetic_order": "none"}, "notes_on_the_results": {"notes": ["By Löwdin's projections, O's p orbital along the axis of Vzz holds 1.62 electrons, and the two across it 1.69 each on average. These counts move charge from anions to cations, so they compare only between sites with like neighbours, and to about 0.03 electron. In our tests an imbalance of under 0.2 electron followed the gradient poorly.", "At Ba1, Ba2 and Ag, a coarser mesh of k-points may change the gradient by up to a quarter, or by 0.04 × 10²¹ V/m² where it is small.", "The remaining notes are on the crystal's structure and ground state.", "Another structure of this formula, one from Alexandria in space group P2_1/m, lies 22 meV per atom below the crystal."]}, "run_times": {"this_property": ["r²SCAN single point with electric field gradients (7 atoms, 1,728 k-points): 17 s on 16 vCPUs (AMD EPYC).", "r²SCAN single point with electric field gradients (7 atoms, 800 k-points): 38 s on 4 vCPUs (Intel Xeon).", "r²SCAN single point (7 atoms, 392 k-points): 29 s on 4 vCPUs (Intel Xeon).", "Together these used 9.0 vCPU-minutes."]}}